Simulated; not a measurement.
{"series": "ScCl3* + H* → ScCl2* + HCl*, on the clean faces of conductors", "what_changes": "the face", "about": "These values are gathered from the members' own records, and the series may have further members that aren't given here. A pair of members is compared in the methods that have both. The methods disagree on it if two put it in opposite orders, each by more than any stated margin, and it's otherwise too close to tell if one is within that margin. Signs are counted likewise. A percentage is null where the mean size is within the margin. Agreement between methods doesn't show that they're right.", "quantities": [{"quantity": "the barrier, as the rise from the reactants to the highest of them, the top and the products, in eV", "methods_and_checks": ["Plane-wave PAW DFT. rev-vdW-DF2 made the structures and vibrations, from starts that learned potentials proposed, and r²SCAN+rVV10, optB88-vdW and RPBE are single points on those structures. optB88-vdW is close kin to rev-vdW-DF2, so their agreement shows little, and RPBE has no dispersion, so it binds large fragments too weakly. A star marks what is adsorbed. Each fragment is alone in its cell on a clean face, where a film that grows is crowded and rough. Energies are electronic, with no zero-point energy unless they say so. Against 15 barriers of small molecules on Ru, Rh, Ir and NiAl, derived from measurements (three are those of functionals that match molecular beams, one of them RPBE), the mean absolute error was 0.41 eV (46% of the mean size) in rev-vdW-DF2, 0.50 (55%) in r²SCAN+rVV10, 0.35 (39%) in optB88-vdW and 0.16 (18%) in RPBE. On average rev-vdW-DF2 put the 7 from the gas 0.56 eV (77%) too low, the 5 splittings on the surface 0.29 eV (31%) too low and the 3 recombinations 0.28 eV (22%) too high. In rev-vdW-DF2, 29 differences between them of over 0.2 eV (0.87 on average) were 58% off, and 86% had the right sign. So rev-vdW-DF2 missed our pass mark (0.2 eV and 25%, with differences under 50% off and 85% right in sign). RPBE met it. Trends between faces are barely tested. No measured case had a halogen, a precursor or a large ligand, or was on Mo or a silicide. In all 26 whole reactions that were checked against tabulated enthalpies (of metal halides, carbonyls and RuO₄), all four methods put the way from the gaseous precursor to the film too far uphill, by a mean 1.6 to 1.9 eV a molecule (47% to 57% of the mean size). Their spread doesn't show this error, and how it's shared among the steps is unknown."], "members": [{"member": "Al₃Sc(111)", "note": "On the lowest proposed path DFT found no saddle, and its products relaxed straight back to the reactants. The path may rise further, so the barrier is a lower bound for it.", "rev-vdW-DF2": 2.46, "r²SCAN+rVV10": 2.59, "optB88-vdW": 2.55, "RPBE": 2.28}, {"member": "ScSi(010)", "note": "On the lowest proposed path DFT couldn't converge this step's saddle, so the barrier is only an estimate, which may be too high or too low. No minimum was found for HCl on this face, so the barrier leaves out the products. With HCl as a gas they lie 3.58 eV above the reactants in rev-vdW-DF2, and 0.45 eV above this top, so freeing it takes at least that much more. ", "rev-vdW-DF2": 3.13, "r²SCAN+rVV10": 3.18, "optB88-vdW": 3.21, "RPBE": 2.96}], "agreement": {"margin": 0.05, "all methods but RPBE": {"on_each_member's_sign": {"agree": 2, "disagree": 0}, "on_each_pair's_order": {"agree": 1, "disagree": 0}}, "all methods": {"on_each_member's_sign": {"agree": 2, "disagree": 0}, "on_each_pair's_order": {"agree": 1, "disagree": 0}}, "r²SCAN+rVV10 against rev-vdW-DF2": {"on_each_member's_sign": {"agree": 2, "disagree": 0}, "on_each_pair's_order": {"agree": 1, "disagree": 0}, "mean_difference": 0.09, "mean_absolute_difference_as_percent_of_the_mean_size": 3.2, "mean_absolute_difference_in_changes_between_members_as_percent_of_their_mean_size": 11.9}, "optB88-vdW against rev-vdW-DF2": {"on_each_member's_sign": {"agree": 2, "disagree": 0}, "on_each_pair's_order": {"agree": 1, "disagree": 0}, "mean_difference": 0.085, "mean_absolute_difference_as_percent_of_the_mean_size": 3.0, "mean_absolute_difference_in_changes_between_members_as_percent_of_their_mean_size": 1.5}, "RPBE against rev-vdW-DF2": {"on_each_member's_sign": {"agree": 2, "disagree": 0}, "on_each_pair's_order": {"agree": 1, "disagree": 0}, "mean_difference": -0.175, "mean_absolute_difference_as_percent_of_the_mean_size": 6.3, "mean_absolute_difference_in_changes_between_members_as_percent_of_their_mean_size": 1.5}}}]}